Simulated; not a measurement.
{"formula": "Na3OsH7", "space_group": "P4_2/mnm", "property": "spin–orbit splittings at the band edges", "method": {"name": "r²SCAN with spin–orbit coupling", "program": "dft", "known_error": "In our tests on 11 semiconductors with no atom heavier than tellurium, r²SCAN's split-off energies were typically 5% under the measured ones (in Carrier and Wei, arXiv:cond-mat/0403409), while its gaps are usually too narrow, and its spin splittings have had only one test against measurement (Sakano et al., arXiv:1205.3005)."}, "notes": ["The bands, and so the gap, were made self-consistent with spin–orbit coupling, with no atom moved.", "The crystal has an inversion, which with time reversal keeps every level twofold, so no band's spins are split.", "Coordinates of k are in the reciprocal axes of the conventional cell.", "The remaining notes are on the crystal's structure and ground state.", "The gap in r²SCAN is typically 20 to 30% too narrow, by our tests.", "With spin–orbit coupling a gap in r²SCAN is usually too narrow, so it needn't be nearer the real one than the gap without."], "structure": {"cell": {"a": 9.504, "c": 5.251}, "sites": [["Na", "4f", 0.117, 0.117, 0], ["Na", "8i", 0.2003, 0.4669, 0], ["Os", "4g", 0.2014, 0.7986, 0], ["H", "4g", 0.3256, 0.6744, 0], ["H", "8i", 0.0684, 0.675, 0], ["H", "8j", 0.2586, 0.2586, 0.2029], ["H", "8j", 0.3972, 0.3972, 0.3033]], "relaxed_in": "r²SCAN", "starting_structure": "a calculated one from the Materials Project"}, "values": {"r²SCAN_gap_without_the_coupling_eV": 3.03, "r²SCAN_gap_with_the_coupling_eV": 2.92, "valence_top_at": "Γ", "conduction_bottom_at": "near k = (0, 0, 0.25)", "valence_spin_splitting_meV": 0, "valence_spin_splitting_coefficient_α_eV_Å": 0, "conduction_spin_splitting_meV": 0, "conduction_spin_splitting_coefficient_α_eV_Å": 0}, "ground_state": {"method": "r²SCAN", "program": "dft", "energy_above_hull_meV_per_atom": 0, "magnetic_order": "none"}, "notes_on_the_results": {"notes": ["Without the coupling, neither edge is a threefold level that lies clear of the other bands, so no split-off energy is given."]}, "run_times": {"this_property": ["r²SCAN+SOC single point with band energies (44 atoms, 24 k-points, with a search for the band edges over many further k-points): 20 s on 16 vCPUs (AMD EPYC)."]}}